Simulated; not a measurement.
{"formula": "LaYC", "space_group": "Pmmn", "property": "relaxed structure and formation energy", "method": {"name": "r²SCAN+rVV10", "program": "dft", "known_error": "On layered crystals in our tests, it missed measured formation enthalpies by 0.08 eV per atom and volumes by 1.9% on average. Its competing phases and elements may have used any of our builds. Put on one zero, their energies agreed within 0.13 meV per atom in nine of ten, but about one magnetic run in fifty ended in another state."}, "notes": ["A learned potential took the relaxation's first steps, and DFT finished it. No distortion of lower symmetry was looked for, except any that an order of spins or orbitals brings, so the crystal may be unstable against one.", "The hull is built from a list of measured and predicted phases of these elements, in the same method. Most of those were relaxed by a learned potential and then loosely by DFT, which in a few left the potential's cell as it was.", "In our tests the cohesive energies of 22 transition metals missed by 0.4 eV per atom on average, and a compound carries its elements' errors in proportion.", "The states at the Fermi level are averaged over about 0.1 eV.", "Our list of phases has no other structure of this formula, so none was compared."], "caution": "Some of these results are doubtful; see the notes after them.", "structure": {"origin_choice": 2, "cell": {"a": 3.66, "b": 5.087, "c": 8.201}, "sites": [["La", "2a", 0.25, 0.25, 0.1687], ["Y", "2a", 0.25, 0.25, 0.5903], ["C", "2b", 0.25, 0.75, 0.6185]], "relaxed_in": "r²SCAN+rVV10", "before_relaxation": {"source": "a calculated one from the Alexandria database", "space_group": "Pmmn", "origin_choice": 2, "cell": {"a": 3.669, "b": 5.102, "c": 8.229}, "sites": [["La", "2a", 0.25, 0.25, 0.1699], ["Y", "2a", 0.25, 0.25, 0.5898], ["C", "2b", 0.25, 0.75, 0.621]]}}, "values": {"formation_energy_eV_per_atom": -0.293, "energy_above_hull_meV_per_atom": 31, "cohesive_energy_eV_per_atom": 5.72, "band_gap_eV": 0.0, "states_at_fermi_level_per_eV_per_atom": 0.73, "unenhanced_sommerfeld_coefficient_mJ_per_K2_per_mol_of_atoms": 1.72, "density_g_per_cm3": 5.22, "volume_Å3_per_atom": 25.45, "magnetic_order": "ferromagnetic", "kind_of_order_is_decided_in_this_method": false, "net_moment_μB_per_formula_unit": 0.15, "dimensions_of_bonding": 2, "is_polar": false, "nearest_neighbours_Å": {"Y–C": 2.51, "La–C": 2.53}, "neighbours": {"La": "2 C at 2.53 Å (93° apart), 5 Y (1 at 3.46 and 4 at 3.70 Å) and 2 La at 3.66 Å", "Y": "4 C (2 at 2.51 and 2 at 2.55 Å), 5 La (1 at 3.46 and 4 at 3.70 Å) and 6 Y (4 at 3.47 and 2 at 3.66 Å)", "C": "4 Y (2 at 2.51 and 2 at 2.55 Å) and 2 La at 2.53 Å [CY₄La₂ octahedron, angles 86 to 94°]"}, "lowest_mixture_of_other_formulas": [{"formula": "La2C", "space_group": "R-3m", "share_of_atoms": 0.5, "formation_energy_eV_per_atom": -0.22, "structure_is_by_analogy": true}, {"formula": "Y2C", "space_group": "R-3m", "share_of_atoms": 0.5, "formation_energy_eV_per_atom": -0.428, "structure_is_from": "the Materials Project"}], "energy_above_that_mixture_meV_per_atom": 31}, "notes_on_the_results": {"notes": ["Through its 4 C, Y shares edges with 4 Y, and corners with 4 Y (Y–C–Y 94 to 170°). That count leaves out La.", "The strongest bonds, judged by their lengths, form layers, and the shortest contact between those is La–La at 4.18 Å.", "The formation energy is relative to double hcp La, hcp Y (ferromagnetic in r²SCAN+rVV10, unlike the real metal; the moments lower that metal by about 40 meV per Y atom) and graphite.", "The magnetic order is undecided, since no order with opposed spins was tried. DFT often gives a metal weak moments that the real one lacks, so this one's may not be real."]}, "run_times": {"relaxation_and_ground_state": ["The learned potential PET-MAD, first guess at the structure, which DFT may not use (6 atoms): 10 s on 4 vCPUs (AMD EPYC).", "r²SCAN+rVV10 single point, 5 runs (6 atoms): from 10 s (288 k-points, light settings) to 27 s (288 k-points, spin-polarised, light settings) on 4 vCPUs (Intel Xeon), summing to 89 s.", "r²SCAN+rVV10 single point (6 atoms, 560 k-points, spin-polarised): 23 s on 16 vCPUs (Intel Xeon).", "r²SCAN+rVV10 relaxation, 2 runs (6 atoms): 7 s (560 k-points, 3 steps) and 20 s (240 k-points, spin-polarised, 6 steps) on 16 vCPUs (Intel Xeon).", "r²SCAN+rVV10 single point with band energies (6 atoms, 560 k-points, bands at 270 k-points, spin-polarised): 23 s on 16 vCPUs (Intel Xeon).", "Together these used 26 vCPU-minutes."]}}